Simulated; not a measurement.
{"step": "HCOO* → HCO* + O*", "face": "Ru(10-15)", "about": "Part of a network of reactions for the thermal atomic layer deposition of Ru on itself. The slab was cut from the crystal at rev-vdW-DF2's lattice (a = 2.711, c = 4.276 Å), and is 7.2 Å thick, with its lowest 50% of atoms held. It has narrow (0001) terraces, between steps of both close-packed sorts. In rev-vdW-DF2's tests of this slab with Cl, CO and an adatom, a finer k-mesh than the energies' moved an energy of adsorption by up to 0.01 eV (0.6%), a wider cell (where the site was the same) by 0.01 eV (0.6%), and more held layers by 0.13 eV (7.0%), where the percentages are of those energies' mean size.", "method": "Plane-wave PAW DFT in our DFT code. rev-vdW-DF2 made the structures and vibrations, from starts that learned potentials proposed, and r²SCAN+rVV10, optB88-vdW and RPBE are single points on those structures. optB88-vdW is close kin to rev-vdW-DF2, so their agreement shows little, and RPBE has no dispersion, so it binds large fragments too weakly. A star marks what is adsorbed. Each fragment is alone in its cell on a clean face, where a film that grows is crowded and rough. Energies are electronic, with no zero-point energy unless they say so. The slab is Ru80, with its lowest 40 atoms held, in a cell of 1.35 nm² by 22.5 Å, with a dipole correction. Its k-mesh is 2×2 shifted for structures and 3×3 for energies, which are extrapolated from a Gaussian smearing of 0.2 eV. Each energy had a search for lower electronic states. rev-vdW-DF2's also tested for a magnet, and the other methods have spin only where it found one. Wavenumbers are with the slab held still, so by the reduced mass the stretch of a bond to one of its atoms is too low, by up to about half where that atom is much the lighter. Reactants and products are each at their lowest found, and apart, from runs that aren't among those timed here. Atoms count as bonded within 1.22 times the sum of their covalent radii plus 0.1 Å, and hollows of different stacking aren't told apart.", "search": "The learned potential PET-MAD began 18 scans and 40 guesses with the bonds half made, and refined the lowest, which it also tried at 24 other places. Another learned potential climbed from 32 copies of the lowest tops. DFT tried 4 of the lowest paths, and a lower one may exist. Moves between sites and conformers are taken to be faster than the step. One calculator jumped between all these structures, which is the likely cause of any warning on its trajectory's energy.", "known_errors": ["Against 15 barriers of small molecules on Ru, Rh, Ir and NiAl, derived from measurements (three are those of functionals that match molecular beams, one of them RPBE), the mean absolute error was 0.41 eV (46% of the mean size) in rev-vdW-DF2, 0.50 (55%) in r²SCAN+rVV10, 0.35 (39%) in optB88-vdW and 0.16 (18%) in RPBE. On average rev-vdW-DF2 put the 7 from the gas 0.56 eV (77%) too low, the 5 splittings on the surface 0.29 eV (31%) too low and the 3 recombinations 0.28 eV (22%) too high. In rev-vdW-DF2, 29 differences between them of over 0.2 eV (0.87 on average) were 58% off, and 86% had the right sign. So rev-vdW-DF2 missed our pass mark (0.2 eV and 25%, with differences under 50% off and 85% right in sign). RPBE met it. Trends between faces are barely tested. No measured case had a halogen, a precursor or a large ligand, or was on Mo or a silicide.", "A random 162 steps were searched again on PET-MAD alone, about three times as hard and from another seed. In rev-vdW-DF2 its top was over 0.1 eV lower (about 14% of a typical barrier) in 24, and that much higher in 11. Only 10 of the lower ones were converged saddles that lead to the products, and those were at most 0.5 eV lower.", "As a test of the program alone, VASP made r²SCAN+rVV10 single points on the same structures for 1099 steps of smaller fragments without spin. Its barriers differed from our DFT code's by a mean 0.004 eV (0.6% of their mean size), and by at most 0.03."], "outcome": "The top is a saddle that was converged on DFT's forces, with a negative curvature along its mode. DFT relaxations from its two sides gave the structures before and after it. Those could stop at 0.05 eV/Å, so either may be a shelf and no true minimum.", "top_above_the_reactants_eV": {"rev-vdW-DF2": 1.16, "r²SCAN+rVV10": 1.16, "optB88-vdW": 1.22, "RPBE": 1.64, "range": "0.48 eV, 37% of their mean size (0.06 eV without RPBE)"}, "reaction_energy_eV": {"rev-vdW-DF2": -0.19, "r²SCAN+rVV10": -0.27, "optB88-vdW": -0.03, "RPBE": 0.26, "range": "0.53 eV, 283% of their mean size (0.24 eV without RPBE)", "signs": "differ, but only by RPBE's"}, "rates": {"about": "By transition-state theory, at kT/h over the highest in free energy of the top and the two sides, with no tunnelling, diffusion or count of equivalent paths. Where two fragments meet, a constant is per site, and is to be multiplied by both coverages. The adsorbate's atoms vibrate harmonically on a rigid slab, with imaginary modes and those under 50 cm⁻¹ raised to that, which understates the entropy of what is loosely bound.", "°C": [200, 300, 400], "forward": {"rev-vdW-DF2_zero_point_change_to_the_top_eV": -0.08, "rev-vdW-DF2_prefactor_over_the_top_at_300_°C_per_s": "1.2e+12", "log10_rate_constant_per_s": {"rev-vdW-DF2": [0.5, 2.6, 4.0], "r²SCAN+rVV10": [0.6, 2.6, 4.1], "optB88-vdW": [-0.1, 2.0, 3.6], "RPBE": [-4.6, -1.6, 0.4], "range": [5.2, 4.2, 3.7], "range_without_RPBE": [0.7, 0.6, 0.5]}}, "backward": {"rev-vdW-DF2_zero_point_change_to_the_top_eV": 0.06, "rev-vdW-DF2_prefactor_over_the_top_at_300_°C_per_s": "7.0e+12", "log10_rate_constant_per_s": {"rev-vdW-DF2": [-2.1, 0.5, 2.3], "r²SCAN+rVV10": [-3.0, -0.2, 1.7], "optB88-vdW": [-1.2, 1.3, 3.0], "RPBE": [-2.5, 0.2, 2.1], "range": [1.8, 1.5, 1.3], "range_without_RPBE": [1.8, 1.5, 1.3]}}}, "in_rev-vdW-DF2": {"apart": {"HCOO*": "O to 1 Ru (×2)", "HCO*": "C to 3 Ru; H to 1 Ru; O to 2 Ru", "O*": "O to 2 Ru"}, "along_the_path": {"before": {"eV_against_the_top_on_the_structures_mesh": -0.09, "parting_C2–O4_Å": 1.41, "bonded": "O to 1 Ru; C to 1 Ru; O to 3 Ru"}, "top": {"eV_against_the_top_on_the_structures_mesh": 0.0, "parting_C2–O4_Å": 1.72, "bonded": "O to 1 Ru; C to 1 Ru; O to 3 Ru"}, "after": {"eV_against_the_top_on_the_structures_mesh": -0.58, "parting_C2–O4_Å": 3.3, "bonded": "O to 1 Ru; C to 1 Ru; O to 3 Ru"}}, "at_the_top": {"bonds_to_the_slab_Å": {"O1–Ru(s)": [2.06], "C2–Ru(s)": [2.1], "O4–Ru(s)": [2.06, 2.07, 2.1]}, "own_bonds_Å": {"O1–C2": 1.29, "C2–H3": 1.11, "C2–O4": 1.72}, "bader_charge_e": -1.11, "bader_charges_e": {"O1": -1.04, "C2": 0.73, "H3": 0.08, "O4": -0.87}, "work_function_eV": {"clean": 4.87, "with_it": 4.89}, "d_band_centre_of_the_bonded_atoms_when_clean_eV": -1.45, "largest_move_of_a_slab_atom_Å": 0.12, "wavenumbers_cm-1": "353i 133 234 308 377 399 493 528 965 1167 1223 2914", "structure_Å": "O1 0.00 0.00 1.57; C2 -0.36 -1.17 1.15; H3 -0.88 -1.83 1.87; O4 -1.64 -0.94 0.02; Ru(s) 0.93 0.74 -0.11; Ru(s) 1.13 -1.93 -0.12; Ru(s) -1.42 0.52 -1.47; Ru(s) -1.12 -2.25 -1.49; Ru(s) -3.57 -1.11 -0.67"}}, "run_times": ["a search for a fragment's poses with the learned potential PET-MAD (84 atoms): 513 s on 16 vCPUs (Intel Xeon).", "a search for a step's saddles with the learned potential PET-MAD (84 atoms): 901 s on 16 vCPUs (Intel Xeon).", "rev-vdW-DF2 search for a saddle and its ends in our DFT code, with the learned potential PET-MAD choosing the steps, 2 runs (84 atoms): 1,125 to 1,131 s each on 16 vCPUs (AMD EPYC).", "rev-vdW-DF2 relaxation of a slab in our DFT code (80 atoms): 45 s on 16 vCPUs (AMD EPYC).", "rev-vdW-DF2 single point on a slab in our DFT code, with a search for lower electronic states, 3 runs (80 to 84 atoms): 29 to 490 s each on 16 vCPUs (AMD EPYC, Intel Xeon).", "r²SCAN+rVV10 single point on a slab in our DFT code, with a search for lower electronic states, 2 runs (80 to 84 atoms): 156 to 519 s each on 16 vCPUs (AMD EPYC, Intel Xeon).", "optB88-vdW single point on a slab in our DFT code, with a search for lower electronic states, 2 runs (80 to 84 atoms): 54 to 203 s each on 16 vCPUs (AMD EPYC, Intel Xeon).", "RPBE single point on a slab in our DFT code, with a search for lower electronic states, 2 runs (80 to 84 atoms): 37 to 43 s each on 16 vCPUs (AMD EPYC).", "searches for saddles and their ends with a learned potential, and not DFT (84 atoms): 21 s on one shared H100.", "rev-vdW-DF2 force constants of an adsorbate by finite differences in our DFT code (84 atoms): 606 s on 16 vCPUs (AMD EPYC)."]}